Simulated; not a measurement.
{"formula": "Ca2MnNi2", "space_group": "C2/m", "property": "orbital make-up of the electronic states", "method": {"name": "r²SCAN, with Löwdin's projections of the states", "program": "our DFT code", "known_error": "In our tests on 61 crystals, our DFT code and VASP agreed within 0.05 eV on a centre and 1 point on a share nine times in ten, but another choice of orbitals often changes a share by 10 to 60% of itself, and typically moves a centre by 0.1 eV, or by 0.3 for an early metal's d and 0.7 for a metal's p."}, "notes": ["Our DFT code projects the states on free atoms' orbitals, made orthogonal by Löwdin's method, and our own script averages over energy, so counts and shares are approximate.", "A shell's centre is the mean energy of the middle 80% of its filled states, over all its element's atoms, and its marks are the means around their 10% and 90% points. Its count includes its share of the bonds, so a formally empty shell has one too.", "Energies are from the Fermi level, and states are counted down to −12 eV. A shell may have gaps between its marks, so its centre is a mean and needn't be a level. Weight in a distant band can pull a mark far out, and the centre too.", "Densities of states are of both spins, and are converged to about 5%, except beside narrow peaks and in dips. Those at the Fermi level are averaged over about 0.1 eV, so beside a steep edge they take in its tail.", "The rest of the states lies in shells that aren't named, such as most elements' outer s, or in no orbital, as between the atoms. Most metals' empty p shells aren't projected on, so their neighbours' counts and shares take in part of that weight.", "The empty d shell of Ca is projected on for the shares, and not for the counts.", "The d shell of Ca is wide enough to take in part of the neighbours' states, so its weight at the Fermi level can be too high.", "The remaining notes are on the crystal's structure and ground state.", "A non-collinear magnetic order, of which none was calculated, may be lower.", "r²SCAN can give a metal moments that are too large, or that the real one lacks, and can choose the wrong order."], "values": {"filled_shells": {"Mn 3d": {"electrons_per_atom": 5.6, "centre_eV": -3.23, "lower_mark_eV": -3.9, "upper_mark_eV": -1.3}, "Ni 3d": {"electrons_per_atom": 9.0, "centre_eV": -1.68, "lower_mark_eV": -2.6, "upper_mark_eV": -0.9}}, "states_at_the_fermi_level_per_eV_per_atom": 0.48, "mean_states_per_eV_per_atom_in_ranges_from_the_fermi_level": {"−1.5 to 0 eV": 1.28, "−0.3 to 0 eV": 0.45, "0 to 0.3 eV": 0.48, "0 to 1.5 eV": 0.85}, "shares_at_the_fermi_level_percent": {"Ni 3d": 25, "Ca 3d": 24, "Mn 3d": 12, "the rest": 38}, "states_at_the_fermi_level_per_eV_per_atom_of_its_element": {"Ca 3d": 0.3, "Mn 3d": 0.3, "Ni 3d": 0.31}}, "structure": {"cell": {"a": 9.867, "b": 5.378, "c": 8.154, "beta": 114.51}, "sites": [["Ca", "4i", 0.1954, 0, 0.3521], ["Ca", "4i", 0.2003, 0, 0.8454], ["Mn", "4i", 0.4959, 0, 0.2379], ["Ni", "4g", 0, 0.2231, 0], ["Ni", "4h", 0, 0.2621, 0.5]], "relaxed_in": "r²SCAN", "starting_structure": "a calculated one from the Alexandria database"}, "ground_state": {"method": "r²SCAN", "program": "our DFT code", "energy_above_hull_meV_per_atom": 92, "magnetic_order": "antiferromagnetic"}, "notes_on_the_results": {"notes": ["Within 1.5 eV of the Fermi level the density of states, per eV and atom and averaged over about 0.1 eV, is highest (3.68) at the lower end of that range. Within 1.5 eV of the Fermi level it is lowest (0.43) at −0.20 eV.", "The remaining notes are on the crystal's structure and ground state.", "The crystal's relaxation began in space group Immm with 5 atoms in the primitive cell, and didn't keep that symmetry.", "Against the structure on which the magnetic orders were first compared, the lowest one's relaxation shifts atoms by up to 0.17 Å."]}, "run_times": {"this_property": ["Our DFT code, r²SCAN single point with density of states, 2 runs (20 atoms, 192 k-points, 980-point k-mesh for the density of states, spin-polarised): 5.5 to 7.1 min each on 16 vCPUs (AMD EPYC).", "Of these, the runs added for the analysis of the shells (methods run: r²SCAN) used 1.9 vCPU-hours.", "Of these, the runs added for the analysis of the Fermi level (methods run: r²SCAN) used 88 vCPU-minutes.", "A calculation may also rest on runs that weren't added for it."]}}